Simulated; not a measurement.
{"fragment": "Ti(N(CH3)2)2Cp", "formula": "TiC9H17N2", "abbreviations": {"Cp": "cyclopentadienyl, C5H5"}, "face": "C54-TiSi₂(111)", "about": "Part of a network of reactions for the thermal atomic layer deposition of TiSi2 on itself. The slab was cut from the crystal at rev-vdW-DF2's lattice (a = 4.805, b = 8.267, c = 8.541 Å), and is 6.9 Å thick, with its lowest 42% of atoms held and Si outermost. In rev-vdW-DF2 it had the lowest surface energy of 26 endings of 9 low-index faces that aren't polar, each in its smallest cell, at chemical potentials midway between those of the film's equilibria with its two neighbouring solids. In rev-vdW-DF2's tests of this slab with Cl, CO and an adatom, a finer k-mesh than the energies' moved an energy of adsorption by up to 0.01 eV (1.1%), a wider cell (where the site was the same) by 0.006 eV (0.5%), and more held layers by 0.04 eV (3.5%), where the percentages are of those energies' mean size. The film is taken to be this form of the crystal, though it may grow in another, or be amorphous.", "method": "Plane-wave PAW DFT. rev-vdW-DF2 made the structures and vibrations, from starts that learned potentials proposed, and r²SCAN+rVV10, optB88-vdW and RPBE are single points on those structures. optB88-vdW is close kin to rev-vdW-DF2, so their agreement shows little, and RPBE has no dispersion, so it binds large fragments too weakly. A star marks what is adsorbed. Each fragment is alone in its cell on a clean face, where a film that grows is crowded and rough. Energies are electronic, with no zero-point energy unless they say so. The slab is Ti32Si64, with its lowest 40 atoms held, in a cell of 1.82 nm² by 25 Å, with a dipole correction. Its k-mesh is 2×2 shifted for structures and 2×2 shifted for energies, which are extrapolated from a Gaussian smearing of 0.2 eV. Each energy had a search for lower electronic states. rev-vdW-DF2's also tested for a magnet, and the other methods have spin only where it found one. Free molecules and solids were relaxed in rev-vdW-DF2 too, in cells and meshes of their own, and each method has one cutoff for them and the slab. Atoms count as bonded within 1.22 times the sum of their covalent radii plus 0.1 Å, and hollows of different stacking aren't told apart. Wavenumbers are with the slab held still, so by the reduced mass the stretch of a bond to one of its atoms is too low, by up to about half where that atom is much the lighter.", "search": "The learned potential PET-MAD relaxed 112 starts, which were made by docking it at random sites. It then tried 96 changes to the lowest. Another learned potential relaxed 144 more starts. DFT relaxed 4 of the proposed structures.", "known_errors": ["Against 9 binding energies of H, O and small molecules on Ru, Rh and Ir, derived from measurements, the mean absolute error was 0.33 eV (29% of the mean size) in rev-vdW-DF2, 0.49 (43%) in r²SCAN+rVV10, 0.33 (29%) in optB88-vdW and 0.29 (25%) in RPBE. In rev-vdW-DF2, all of them were too strong. RPBE's error is mostly that of NH₃ and two alkanes, which it binds too weakly or not at all. In rev-vdW-DF2, 7 differences between them of over 0.2 eV (0.61 on average) were 25% off, and 100% had the right sign. So rev-vdW-DF2 missed our pass mark (0.2 eV and 25%, with differences under 50% off and 85% right in sign). Trends between faces are barely tested. No measured case had a halogen, a precursor or a large ligand, or was on Mo or a compound.", "In all 26 whole reactions that were checked against tabulated enthalpies (of metal halides, carbonyls and RuO₄), all four methods put the way from the gaseous precursor to the film too far uphill, by a mean 1.6 to 1.9 eV a molecule (47% to 57% of the mean size). Their spread doesn't show this error, and how it's shared among the steps is unknown.", "A random 75 early fragments were searched again, about three times as hard and from another seed. In rev-vdW-DF2 that found a state over 0.1 eV lower (3% of a mean formation energy) in 6 of them, by at most 0.8 eV. The larger ones among them had had about 50 to 65 starts on PET-MAD, where later ones have 112."], "first_starts_that_became_something_else_on_PET-MAD": {"Ti(N(CH3)2)(Cp)* + N(CH3)2*": 4, "Ti(cyclo[CCHCHCHCH])(N(CH3)2)2* + H*": 1}, "formation_energy_eV": {"reaction": "Ti(solid) + 9 CH4(g) + 2 NH3(g) → Ti(N(CH3)2)2(Cp)* + 12.5 H2(g)", "rev-vdW-DF2": 6.15, "r²SCAN+rVV10": 7.16, "optB88-vdW": 5.86, "RPBE": 9.93, "range": "4.07 eV, 56% of their mean size (1.30 eV without RPBE)", "signs": "agree"}, "in_rev-vdW-DF2": {"bonded": "Ti to 3 Si and 1 Ti; N to 1 Si (×2)", "bonds_to_the_slab_Å": {"Ti1–Ti(s)": [2.78], "Ti1–Si(s)": [2.87, 2.93, 2.98], "N6–Si(s)": [1.95], "N15–Si(s)": [1.88]}, "own_bonds_Å": {"Ti1–N6": 2.17, "C2–N6": 1.47, "N6–C7": 1.48, "Ti1–N15": 2.3, "C11–N15": 1.48, "N15–C16": 1.48, "Ti1–C20": 2.42, "Ti1–C22": 2.4, "C20–C22": 1.42, "Ti1–C24": 2.4, "C22–C24": 1.42, "Ti1–C26": 2.4, "C24–C26": 1.42, "Ti1–C28": 2.41, "C20–C28": 1.42, "C26–C28": 1.42}, "bader_charge_e": -0.39, "bader_charges_e": {"Ti1": 1.45, "C2": 0.27, "N6": -1.33, "C7": 0.3, "C11": 0.28, "N15": -1.36, "C16": 0.3, "C20": -0.14, "C22": -0.14, "C24": -0.13, "C26": -0.15, "C28": -0.14}, "work_function_eV": {"clean": 4.68, "with_it": 3.68}, "d_band_centre_of_the_bonded_atoms_when_clean_eV": 1.13, "largest_move_of_a_slab_atom_Å": 0.56, "poses_and_their_eV_above_it_on_the_structures_mesh": [["Ti to 3 Si and 1 Ti; N to 1 Si (×2)", 0.0], ["Ti to 3 Si and 1 Ti; N to 1 Si (×2)", 0.11], ["Ti to 2 Si and 1 Ti; N to 1 Si", 0.26], ["Ti to 3 Si; N to 1 Si (×2)", 0.29]], "structure_Å": "Ti1 0.00 0.00 1.74; C2 -1.48 2.44 2.37; H3 -1.67 3.53 2.39; H4 -2.26 1.98 1.74; H5 -1.55 2.06 3.40; N6 -0.15 2.17 1.80; C7 0.83 3.06 2.47; H8 0.53 4.11 2.30; H9 0.85 2.88 3.55; H10 1.83 2.92 2.05; C11 -1.96 -2.51 2.29; H12 -1.24 -3.01 1.62; H13 -2.95 -2.97 2.11; H14 -1.67 -2.70 3.34; N15 -2.03 -1.06 2.01; C16 -3.06 -0.48 2.89; H17 -3.32 0.54 2.58; H18 -2.71 -0.46 3.94; H19 -3.98 -1.09 2.84; C20 2.03 0.23 3.03; H21 2.73 1.05 2.86; C22 0.94 0.22 3.94; H23 0.64 1.04 4.59; C24 0.33 -1.05 3.87; H25 -0.53 -1.37 4.46; C26 1.02 -1.82 2.91; H27 0.80 -2.85 2.61; C28 2.08 -1.04 2.39; H29 2.81 -1.35 1.65; Ti(s) -0.10 -0.20 -1.03; Si(s) -0.02 2.31 -0.14; Si(s) -2.27 -0.77 0.17; Si(s) 2.07 0.98 -0.09"}, "run_times": ["a search for a fragment's poses with the learned potential PET-MAD (125 atoms): 1,632 s on 16 vCPUs (AMD EPYC).", "relaxations with a learned potential, and not DFT (125 atoms): 43 s on one shared H100.", "rev-vdW-DF2 relaxation of a slab, 5 runs (96 to 125 atoms): 48 to 636 s each on 16 vCPUs (AMD EPYC).", "rev-vdW-DF2 single point on a slab, with a search for lower electronic states, 3 runs (96 to 125 atoms): 31 to 225 s each on 16 vCPUs (AMD EPYC).", "r²SCAN+rVV10 single point on a slab, with a search for lower electronic states, 2 runs (96 to 125 atoms): 117 to 129 s each on 16 vCPUs (AMD EPYC).", "optB88-vdW single point on a slab, with a search for lower electronic states, 2 runs (96 to 125 atoms): 30 to 35 s each on 16 vCPUs (AMD EPYC).", "RPBE single point on a slab, with a search for lower electronic states, 2 runs (96 to 125 atoms): 22 s each on 16 vCPUs (AMD EPYC).", "rev-vdW-DF2 force constants of an adsorbate by finite differences in the DFT code, 5 runs (125 atoms): 619 to 1,075 s each on 16 vCPUs (AMD EPYC)."]}